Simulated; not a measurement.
{"formula": "Zr3TiF15", "space_group": "C2/c", "property": "refractive index and optical absorption", "method": {"name": "r²SCAN+U by independent particles, moved to HSE06's gap, without excitons, local fields, phonons or spin–orbit coupling", "program": "dft", "known_error": "We have no test on magnets, and in our tests on 54 other crystals with direct gaps over 1.2 eV, it missed the refractive index measured below the gap by 3% on average."}, "notes": ["In a magnet one shift for all transitions is crude, and those within an ion's own shell, which colour many such crystals, are missing.", "The onsets share the error of HSE06's gap. In our tests on 44 magnetic insulators of 3d metals, HSE06 missed the measured gap, mostly an edge of absorption, by 0.7 eV on average, and was usually too wide.", "The remaining notes are on the crystal's structure and ground state.", "In our tests on five chlorides and bromides, the gap in r²SCAN with a U was up to 1.5 eV too narrow. We have tested no fluoride, whose gap may be several eV too narrow.", "r²SCAN+U can choose the wrong magnetic order, or give one to a crystal that really has none.", "A U can give moments to a compound with one d electron that really has none, as it does the metal SrVO₃, and VO₂, whose ions really pair.", "With a U, an order of the d orbitals can distort a crystal far more than it really does."], "caution": "The crystal's structure or ground state is in some doubt; see the notes after the results.", "structure": {"cell": {"a": 10.193, "b": 11.935, "c": 7.868, "beta": 105.48}, "sites": [["Zr", "4e", 0, 0.1819, 0.25], ["Zr", "8f", 0.2153, 0.4659, 0.3191], ["Ti", "4e", 0, 0.7507, 0.25], ["F", "4e", 0, 0.4587, 0.25], ["F", "8f", 0.0242, 0.2545, 0.0133], ["F", "8f", 0.1143, 0.0666, 0.1462], ["F", "8f", 0.1431, 0.1332, 0.7803], ["F", "8f", 0.144, 0.1027, 0.4596], ["F", "8f", 0.1447, 0.3639, 0.7747], ["F", "8f", 0.1567, 0.2983, 0.3232], ["F", "8f", 0.1613, 0.4837, 0.0472]], "relaxed_in": "r²SCAN+U (U = 1.4 eV on Ti)", "starting_structure": "a guess, made by putting other elements into another crystal's structure, and relaxing or resizing it with learned potentials"}, "values": {"refractive_index_at_long_wavelengths": 1.61, "electronic_permittivity": 2.58, "refractive_index_at_589_nm": 1.62, "birefringence_at_long_wavelengths": 0.004, "birefringence_at_589_nm": 0.003, "abbe_number": 54, "onset_of_direct_absorption_at_1_per_μm_eV": 3.56, "onset_above_band_gap_eV": 0.45, "onset_of_direct_absorption_at_10_per_μm_eV": 7.74, "direct_absorption_at_589_nm_per_μm": 0, "efficiency_of_an_ideal_solar_cell_0.5_μm_thick_by_direct_absorption_percent": 1.0}, "ground_state": {"method": "r²SCAN+U", "program": "dft", "energy_above_hull_meV_per_atom": 0, "magnetic_order": "ferromagnetic", "kind_of_order_is_decided_in_this_method": false}, "notes_on_the_results": {"notes": ["Every transition is moved up by 1.21 eV, which makes the least direct gap 3.11 eV, as in HSE06. That is also its band gap.", "The transition across r²SCAN+U's least direct gap, at Γ, is forbidden or nearly so: its Kane energy 2|p|²/m is under 0.01 eV. No transition at that point up to 3.0 eV higher has a mean Kane energy of 1 eV.", "Direct absorption that is under 1 per μm, but can still matter in a thick piece, begins at the least direct gap of 3.11 eV.", "Some polarisation reaches 1 per μm at 3.53 eV, and each has done so by 4.78 eV. But they don't all reach it at once until 7.35 eV.", "Sunlight (AM1.5G) offers 1.3 mA/cm² above the band gap of 3.11 eV, of which a film 500 nm thick on a mirror, with no reflection at its front, absorbs 0.4. With only the radiative loss of a perfect absorber with that gap, a film's efficiency would be 1.0%.", "The remaining notes are on the crystal's structure and ground state.", "The crystal's relaxation began in space group R-3c with 38 atoms in the primitive cell, and didn't keep that symmetry.", "The magnetic order is undecided, since the lowest states are too close to rank with confidence."]}, "run_times": {"this_property": ["HSE06 single point with band energies (38 atoms, 18 k-points, bands at 4 k-points, spin-polarised): 2.0 min on 16 vCPUs (Intel Xeon).", "r²SCAN+U single point with independent-particle optics (38 atoms, 96 k-points, 298 bands, k·p interpolation between the k-points, spin-polarised): 2.6 min on 16 vCPUs (AMD EPYC).", "r²SCAN+U single point with independent-particle optics (38 atoms, 96 k-points, 1 k-point for the optics, 92 empty bands, spin-polarised): 3.4 min on 16 vCPUs (Intel Xeon).", "Together these used 2.2 vCPU-hours."]}}